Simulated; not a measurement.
{"formula": "CsRbNbI6", "space_group": "C2", "property": "band gap", "method": {"name": "HSE06, without phonons or spin–orbit coupling", "program": "dft", "known_error": "In our one test on a magnet of a 4d or 5d metal HSE06's gap was about 2 eV wider than the measured one, and in 44 magnetic insulators of 3d metals it missed by 0.7 eV on average."}, "notes": ["The least direct gap is taken within one spin.", "Spin–orbit coupling, which is left out, may narrow this gap.", "In our tests on 207 iodides, it took 0.2 eV off the gap in the median, and up to 0.5.", "HSE06's band edges were sought on its k-mesh, at points where the ground state's bands lie at or near their edges, and where its own levels pointed to a narrower gap. So a place that symmetry doesn't fix is usually taken from those bands, and is only rough.", "An atomic sphere holds only a third to three quarters of a 4d or 5d ion's spin.", "Coordinates of k are in the reciprocal axes of the conventional cell.", "The remaining notes are on the crystal's structure and ground state.", "r²SCAN+rVV10 can choose the wrong magnetic order, or give one to a crystal that really has none."], "caution": "The crystal's structure or ground state is in some doubt; see the notes after the results.", "values": {"band_gap_eV": 1.28, "gap_type": "indirect, but nearly direct", "valence_top_at": "near k = (0.13, 0, 0.25)", "conduction_bottom_at": "Γ", "least_direct_gap_eV": 1.3, "least_direct_gap_at": "Γ", "band_gap_with_spin_orbit_eV": null, "sizes_of_the_largest_moments_within_atomic_spheres_μB": {"Nb": 0.79}}, "structure": {"cell": {"a": 9.246, "b": 12.143, "c": 7.682, "beta": 95.88}, "sites": [["Cs", "2a", 0, 0, 0], ["Rb", "2b", 0, 0.7514, 0.5], ["Nb", "2b", 0, 0.3298, 0.5], ["I", "4c", 0.1676, 0.4931, 0.6805], ["I", "4c", 0.1757, 0.1702, 0.684], ["I", "4c", 0.1789, 0.3261, 0.2215]], "relaxed_in": "r²SCAN+rVV10", "starting_structure": "a calculated one from the Alexandria database"}, "ground_state": {"method": "r²SCAN+rVV10", "program": "dft", "energy_above_hull_meV_per_atom": 111, "band_gap_eV": 0.35, "band_gap_with_spin_orbit_eV": 0.34, "magnetic_order": "ferromagnetic", "kind_of_order_is_decided_in_this_method": false}, "notes_on_the_results": {"notes": ["At their nearest, the two edges' k-points lie 0.23 Å⁻¹ apart.", "Both edges belong to the majority spin.", "HSE06 with spin–orbit coupling isn't set up here for magnets. The change that the coupling makes in r²SCAN+rVV10 would leave a gap of 1.27 eV, but what it does to this partly filled shell there needn't hold in HSE06.", "The remaining notes are on the crystal's structure and ground state.", "The crystal's relaxation began in space group P312 with 9 atoms in the primitive cell, and didn't keep that symmetry.", "The magnetic order is undecided, since the lowest states are too close to rank with confidence."]}, "run_times": {"this_property": ["HSE06 single point with band energies (9 atoms, 3×3×3 k-mesh, bands at 6 k-points, spin-polarised): 81 s on 16 vCPUs (AMD EPYC)."]}}